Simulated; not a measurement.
{"material": "amorphous Zr₀.₇La₀.₃O₁.₈₅ on GaN", "family": "amorphous insulators on GaN and silicon carbide", "design": {"channel": "GaN", "host": "Zr", "guest": "La", "share": 0.3, "nitrogen": 0}, "what": "one cell of amorphous Zr₀.₇La₀.₃O₁.₈₅", "formula": "La10Zr24O63", "method": "Quenched from the melt with the learned potential PET-MAD, which also gave the vibrations, and relaxed with its cell in r²SCAN (our DFT code). The gap with vibrations is from one snapshot, so its difference from the gap at rest is noisy. A gap is at Γ. It passes over one filled level for every 20 anions, and up to as many empty ones that are spread over fewer than ten atoms. The optical permittivity is from r²SCAN in VASP.", "check_against_measurements": {"summary": "Barriers for holes were compared with 18 photoemission values from three groups, mostly of simple oxides on GaN. A change of insulator within one group's values was 0.63 eV off, against 1.03 eV for predicting no change, but among the metal oxides alone it was hardly better than predicting no change. Barriers for electrons failed the same check (1.6 eV off, no better than no change), and oxynitrides, the interface's own dipole and the other properties are unchecked.", "properties": {"barrier for holes": {"bar": "missed, with an error in a change of 0.63 eV, where 0.5 was allowed and predicting no change gives 1.03", "least_change_taken_as_resolved": "0.65 eV"}}, "failed": {"barrier for electrons": "an error in a change of 1.63 eV, against a bar of 0.50 and 1.60 for predicting no change"}}, "known_limit": "Against 12 measured cases on GaN and SiC, ten of this method's conduction edges were within about 0.8 eV, as often high as low. MgO's was about 3 eV too low, and that of an oxide of Al and Ti 1.5 eV too high. So a change in the barrier for electrons between insulators was no better than predicting none.", "caveats": ["By our own rule, a cell is partly crystallised if its cations' strongest Bragg peak is over half a perfect crystal's. Glassy ones have 0.15 to 0.4 of it, and some lie between.", "The hybrid's gaps of these glasses can miss those of real films by about 2 eV either way. Silica's is 9.9 eV against a measured 8.9 (Afanas'ev and Stesmans, 2000), and MgO's barriers on GaN are 2.3 eV for holes and 0.1 for electrons, against a measured 1.2 and 2.8 (Supardan and colleagues, 2019)."], "quench_ps": 14.1, "partly_crystallised": false, "density_g_cm3": 5.371, "optical_permittivity_zz": 4.262, "gap_ev": {"r2scan": 4.23, "hse06": 5.256, "dielectric_dependent_pbe0": 5.874, "dielectric_dependent_pbe0_with_vibrations": 5.694}, "cations": {"La": {"anions_around": 7.1, "median_bond_angstrom": 2.479}, "Zr": {"anions_around": 6.167, "median_bond_angstrom": 2.112}}, "largest_force_left_ev_angstrom": 0.032, "structure_from_learned_potential": {"lattice_angstrom": [[11.238, 0.0, 0.0], [0.0, 11.238, 0.0], [0.0, 0.0, 11.238]], "sites_fractional": [["O", 0.5106, 0.8417, 0.3127], ["La", 0.1816, 0.8336, 0.7617], ["O", 0.452, 0.6033, 0.8767], ["O", 0.7159, 0.4892, 0.8847], ["Zr", 0.9477, 0.0803, 0.6969], ["O", 0.8163, 0.2696, 0.0632], ["O", 0.5249, 0.0926, 0.8128], ["Zr", 0.6769, 0.1399, 0.3495], ["O", 0.8496, 0.1649, 0.5651], ["O", 0.7666, 0.8455, 0.0995], ["O", 0.3956, 0.1326, 0.0085], ["O", 0.3051, 0.3541, 0.3041], ["O", 0.972, 0.7184, 0.1752], ["O", 0.8572, 0.4973, 0.1713], ["La", 0.3223, 0.7904, 0.1999], ["Zr", 0.4124, 0.2382, 0.8325], ["O", 0.3173, 0.9289, 0.8749], ["O", 0.2571, 0.282, 0.5139], ["Zr", 0.2451, 0.1375, 0.6231], ["O", 0.1293, 0.1697, 0.1893], ["O", 0.6094, 0.5433, 0.0991], ["O", 0.5797, 0.0319, 0.4797], ["Zr", 0.1416, 0.4265, 0.5239], ["Zr", 0.2079, 0.1975, 0.3453], ["Zr", 0.3764, 0.4812, 0.2192], ["O", 0.613, 0.854, 0.8517], ["O", 0.2484, 0.5958, 0.1321], ["O", 0.4756, 0.8622, 0.0808], ["O", 0.8363, 0.7084, 0.6857], ["O", 0.6325, 0.0424, 0.0297], ["O", 0.4628, 0.403, 0.765], ["O", 0.167, 0.8297, 0.0418], ["Zr", 0.6939, 0.4526, 0.2461], ["La", 0.7887, 0.6433, 0.0498], ["O", 0.4169, 0.2022, 0.6506], ["O", 0.0552, 0.3184, 0.3923], ["Zr", 0.1154, 0.3071, 0.8395], ["O", 0.9611, 0.4483, 0.5606], ["O", 0.1284, 0.0888, 0.4766], ["Zr", 0.3095, 0.5291, 0.7741], ["Zr", 0.6172, 0.9181, 0.1828], ["O", 0.0731, 0.2118, 0.6833], ["O", 0.0006, 0.9355, 0.6064], ["O", 0.4482, 0.7775, 0.5254], ["O", 0.3819, 0.6368, 0.3367], ["Zr", 0.8884, 0.3055, 0.463], ["Zr", 0.4242, 0.9471, 0.4514], ["O", 0.0702, 0.9416, 0.2792], ["O", 0.6511, 0.2593, 0.4825], ["O", 0.9488, 0.3944, 0.8534], ["Zr", 0.7925, 0.3188, 0.9029], ["La", 0.5578, 0.7106, 0.7014], ["Zr", 0.5406, 0.2007, 0.0916], ["O", 0.264, 0.8385, 0.3927], ["O", 0.8118, 0.1647, 0.8122], ["Zr", 0.4853, 0.9564, 0.9225], ["O", 0.1721, 0.6305, 0.865], ["La", 0.9695, 0.5717, 0.7503], ["Zr", 0.1045, 0.9085, 0.4525], ["O", 0.448, 0.3756, 0.0859], ["La", 0.6466, 0.1237, 0.6517], ["O", 0.7118, 0.6475, 0.2965], ["Zr", 0.9529, 0.1908, 0.1492], ["La", 0.4718, 0.38, 0.5196], ["O", 0.5479, 0.0777, 0.2358], ["Zr", 0.5437, 0.4709, 0.9479], ["La", 0.1757, 0.0488, 0.9999], ["O", 0.8542, 0.2006, 0.3082], ["La", 0.8004, 0.9627, 0.9199], ["Zr", 0.8297, 0.8354, 0.5729], ["Zr", 0.2874, 0.6805, 0.5083], ["O", 0.3104, 0.5069, 0.5777], ["O", 0.0173, 0.9912, 0.8444], ["O", 0.953, 0.6769, 0.9322], ["O", 0.6355, 0.2799, 0.2291], ["Zr", 0.5683, 0.6709, 0.4037], ["O", 0.1432, 0.4488, 0.7122], ["O", 0.5594, 0.5655, 0.5523], ["Zr", 0.1055, 0.672, 0.0324], ["O", 0.5313, 0.479, 0.3292], ["O", 0.757, 0.9725, 0.3001], ["O", 0.5959, 0.2852, 0.932], ["O", 0.1375, 0.7568, 0.5714], ["La", 0.9379, 0.593, 0.3491], ["O", 0.9313, 0.8104, 0.4118], ["O", 0.2739, 0.3758, 0.89], ["O", 0.2446, 0.16, 0.8109], ["O", 0.6757, 0.7786, 0.5156], ["O", 0.7857, 0.9654, 0.6929], ["O", 0.0511, 0.218, 0.9807], ["O", 0.2979, 0.9686, 0.5973], ["Zr", 0.9108, 0.8854, 0.2325], ["O", 0.3382, 0.077, 0.3595], ["O", 0.7948, 0.4402, 0.3941], ["O", 0.3316, 0.6964, 0.6966], ["O", 0.9274, 0.0256, 0.1011], ["O", 0.1432, 0.5706, 0.4217]]}, "structure_after_r2scan": {"lattice_angstrom": [[10.704, 0.226, 0.11], [0.226, 11.545, -0.004], [0.11, -0.004, 11.48]], "sites_fractional": [["O", 0.5278, 0.8351, 0.31], ["La", 0.1637, 0.8259, 0.7324], ["O", 0.4462, 0.5983, 0.8768], ["O", 0.7129, 0.4745, 0.8866], ["Zr", 0.9516, 0.0815, 0.6929], ["O", 0.8004, 0.2823, 0.0823], ["O", 0.5271, 0.0838, 0.8112], ["Zr", 0.668, 0.1368, 0.3447], ["O", 0.8513, 0.1633, 0.568], ["O", 0.7708, 0.8466, 0.0932], ["O", 0.3808, 0.1205, 0.0059], ["O", 0.3222, 0.37, 0.3157], ["O", 0.9768, 0.7117, 0.1799], ["O", 0.8633, 0.4916, 0.1754], ["La", 0.3163, 0.7932, 0.1993], ["Zr", 0.4148, 0.2359, 0.8311], ["O", 0.3121, 0.9149, 0.8616], ["O", 0.2448, 0.2998, 0.526], ["Zr", 0.2628, 0.1419, 0.61], ["O", 0.1255, 0.1846, 0.2099], ["O", 0.5963, 0.5169, 0.1088], ["O", 0.6084, 0.0226, 0.4744], ["Zr", 0.1175, 0.432, 0.5484], ["Zr", 0.2112, 0.2255, 0.3576], ["Zr", 0.3961, 0.485, 0.2128], ["O", 0.613, 0.8447, 0.8501], ["O", 0.2564, 0.595, 0.1314], ["O", 0.4687, 0.8676, 0.0787], ["O", 0.953, 0.7302, 0.6775], ["O", 0.6284, 0.0427, 0.0303], ["O", 0.4648, 0.4012, 0.7789], ["O", 0.1601, 0.8214, 0.0423], ["Zr", 0.7095, 0.4133, 0.237], ["La", 0.7698, 0.6425, 0.0747], ["O", 0.4324, 0.216, 0.6519], ["O", 0.0459, 0.334, 0.4069], ["Zr", 0.1113, 0.2962, 0.84], ["O", 0.9243, 0.436, 0.5847], ["O", 0.1317, 0.102, 0.4653], ["Zr", 0.2981, 0.5237, 0.7789], ["Zr", 0.6141, 0.9217, 0.1782], ["O", 0.0735, 0.2093, 0.6828], ["O", 0.0195, 0.9461, 0.5967], ["O", 0.4584, 0.7878, 0.5179], ["O", 0.3799, 0.6445, 0.3373], ["Zr", 0.8671, 0.3102, 0.4709], ["Zr", 0.4344, 0.9557, 0.4464], ["O", 0.0811, 0.937, 0.2575], ["O", 0.6562, 0.2597, 0.4782], ["O", 0.9396, 0.3772, 0.8652], ["Zr", 0.7854, 0.3013, 0.9148], ["La", 0.5404, 0.7133, 0.6995], ["Zr", 0.5203, 0.1914, 0.0923], ["O", 0.2891, 0.9195, 0.3502], ["O", 0.8119, 0.154, 0.8173], ["Zr", 0.4783, 0.953, 0.9177], ["O", 0.1688, 0.6336, 0.8648], ["La", 0.9226, 0.5542, 0.7726], ["Zr", 0.1152, 0.9299, 0.4319], ["O", 0.4284, 0.3661, 0.0797], ["La", 0.645, 0.1193, 0.6449], ["O", 0.7284, 0.6752, 0.2888], ["Zr", 0.9534, 0.1846, 0.1485], ["La", 0.4629, 0.3748, 0.4996], ["O", 0.5253, 0.0701, 0.24], ["Zr", 0.5321, 0.4611, 0.9455], ["La", 0.1665, 0.0273, 0.9859], ["O", 0.8402, 0.2226, 0.305], ["La", 0.802, 0.9552, 0.914], ["Zr", 0.857, 0.8316, 0.5751], ["Zr", 0.3056, 0.6547, 0.5078], ["O", 0.2967, 0.4965, 0.5965], ["O", 0.0204, 0.9811, 0.8358], ["O", 0.9346, 0.6584, 0.9476], ["O", 0.6012, 0.2692, 0.2346], ["Zr", 0.5809, 0.6741, 0.402], ["O", 0.1182, 0.4508, 0.7309], ["O", 0.5145, 0.5739, 0.541], ["Zr", 0.1065, 0.6658, 0.0305], ["O", 0.5497, 0.4886, 0.325], ["O", 0.7629, 0.9888, 0.2778], ["O", 0.5872, 0.274, 0.9361], ["O", 0.1825, 0.7875, 0.5209], ["La", 0.9301, 0.595, 0.3468], ["O", 0.9348, 0.8325, 0.4058], ["O", 0.2664, 0.3701, 0.8888], ["O", 0.2511, 0.1569, 0.8025], ["O", 0.712, 0.7297, 0.5404], ["O", 0.7918, 0.9567, 0.6884], ["O", 0.0457, 0.2084, 0.9843], ["O", 0.3186, 0.9763, 0.5956], ["Zr", 0.9169, 0.8813, 0.2227], ["O", 0.3682, 0.1363, 0.4309], ["O", 0.7836, 0.4495, 0.3919], ["O", 0.3265, 0.6875, 0.6898], ["O", 0.9358, 0.0242, 0.0925], ["O", 0.1306, 0.5729, 0.4506]]}, "run_times": ["r²SCAN and HSE06 on the channel's crystal in our DFT code (4 atoms): 11 s on 16 vCPUs (Intel Xeon).", "melt, quench and vibrations of the glass with PET-MAD, 6 runs (97 atoms): 1,274 to 2,112 s each on 4 vCPUs (AMD EPYC, Intel Xeon).", "r²SCAN relaxation of the glass in our DFT code, 6 runs (97 atoms): 145 to 419 s each on 16 vCPUs (AMD EPYC).", "levels of the glass in our DFT code, once with HSE06 and twice with dielectric-dependent PBE0, 6 runs (97 atoms): 240 to 477 s each on 16 vCPUs (AMD EPYC, Intel Xeon).", "melt and quench of the insulator on the channel with PET-MAD, 10 runs (274 atoms): 848 to 3,714 s each on 16 vCPUs (AMD EPYC).", "r²SCAN relaxation of the stack in our DFT code, 10 runs (364 atoms): 398 to 712 s each on 16 vCPUs (Intel Xeon)."]}